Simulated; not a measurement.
{"formula": "Y4In2O", "space_group": "P2_1/m", "property": "Bader charges", "method": {"name": "r²SCAN, with Bader's analysis of the density", "program": "our DFT code", "known_error": "In our tests on over 100 crystals, our DFT code's and VASP's mean charges of an element differed by 0.01 e in the median, and by about 0.3 e at most, in perchlorates, where our DFT code's match a calculation with all the electrons."}, "notes": ["Sites are numbered by element in the order of the structure's list, and are given only where an element's atoms differ by 0.05 e or more.", "A Bader charge is not an oxidation state: in a salt it's usually smaller, and in an alloy it also counts how the atoms share the space.", "Our own script averages the atoms' charges, and gives any maximum of the density on a bond between two like atoms of a non-metal or metalloid to those atoms.", "Electrons between the atoms, as in an electride, count as an atom's unless the density has a maximum there."], "caution": "The crystal's structure or ground state is in some doubt; see the notes after the results.", "structure": {"cell": {"a": 6.37, "b": 6.851, "c": 9.068, "beta": 110.67}, "sites": [["Y", "2e", 0.0807, 0.25, 0.3513], ["Y", "2e", 0.1311, 0.25, 0.9497], ["Y", "4f", 0.464, 0.5024, 0.7236], ["In", "2e", 0.6926, 0.25, 0.0268], ["In", "2e", 0.8115, 0.25, 0.5873], ["O", "2e", 0.2984, 0.25, 0.208]], "relaxed_in": "r²SCAN", "starting_structure": "a calculated one from the Alexandria database"}, "values": {"mean_charges_e": {"Y": 1.53, "In": -2.31, "O": -1.49}, "charges_of_unlike_sites_e": {"Y1": 1.52, "Y2": 1.64, "Y3": 1.48}, "mean_basin_volumes_Å3": {"Y": 19.5, "In": 46.5, "O": 14.0}}, "ground_state": {"method": "r²SCAN", "program": "our DFT code", "energy_above_hull_meV_per_atom": 40, "magnetic_order": "ferromagnetic"}, "notes_on_the_results": {"notes": ["The remaining notes are on the crystal's structure and ground state.", "DFT often gives a metal weak moments that the real one lacks, so this one's may not be real."]}, "run_times": {"this_property": ["Our DFT code, r²SCAN single point with Bader charges (14 atoms, 252 k-points, spin-polarised): 68 s on 16 vCPUs (AMD EPYC)."]}}